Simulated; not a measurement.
{"material": "amorphous Zn₀.₆Sc₀.₄O₁.₂ on SiGe₃", "family": "amorphous insulators on silicon, germanium and other cubic channels", "design": {"channel": "SiGe3", "host": "Zn", "guest": "Sc", "share": 0.4, "nitrogen": 0}, "what": "one cell of amorphous Zn₀.₆Sc₀.₄O₁.₂", "formula": "Sc22Zn33O66", "method": "Quenched from the melt with the learned potential PET-MAD, which also gave the vibrations, and relaxed with its cell in r²SCAN (our DFT code). The gap with vibrations is from one snapshot, so its difference from the gap at rest is noisy. A gap is at Γ. It passes over one filled level for every 20 anions, and up to as many empty ones that are spread over fewer than ten atoms. The optical permittivity is from r²SCAN in VASP.", "check_against_measurements": {"summary": "This method failed its check, against internal photoemission from one group on 12 channels and photoemission from seven groups on silicon. Between channels, a change in the insulator's conduction edge over the channel's valence edge was 0.68 eV off (root mean square), where 0.5 was allowed and predicting no change gives 0.70. A change of insulator was 0.69 eV off for electrons, against 0.64, and 0.87 for holes, against 0.92. Without silica, both were about twice as far off as predicting no change. Against internal photoemission, the conduction edges of insulators other than silica lay 0.5 eV too low on silicon, on average, and 0.5 eV too high on germanium. Barriers for holes were 0.7 eV too high on average, and Al₂O₃'s and HfO₂'s on silicon 0.9 to 2.3 eV too high. Nine of the alloy channels weren't compared, SiGe among them. The channel's gap, which the barrier for electrons subtracts, is unchecked, as are the density, the permittivity and the bonds.", "properties": {}}, "caveats": ["By our own rule, a cell is partly crystallised if its cations' strongest Bragg peak is over half a perfect crystal's. Glassy ones have 0.15 to 0.4 of it, and some lie between.", "The hybrid's gaps of these glasses can miss those of real films by about 2 eV either way. Silica's is 9.9 eV against a measured 8.9 (Afanas'ev and Stesmans, 2000)."], "quench_ps": 15.0, "partly_crystallised": false, "density_g_cm3": 4.661, "optical_permittivity_zz": 4.059, "gap_ev": {"r2scan": 2.794, "hse06": 3.981, "dielectric_dependent_pbe0": 4.678, "dielectric_dependent_pbe0_with_vibrations": 4.551}, "cations": {"Sc": {"anions_around": 5.636, "median_bond_angstrom": 2.104}, "Zn": {"anions_around": 4.0, "median_bond_angstrom": 1.98}}, "largest_force_left_ev_angstrom": 0.023, "structure_from_learned_potential": {"lattice_angstrom": [[11.437, 0.0, 0.0], [0.0, 11.437, 0.0], [0.0, 0.0, 11.437]], "sites_fractional": [["Zn", 0.4977, 0.4754, 0.0945], ["Sc", 0.3043, 0.7486, 0.7904], ["Zn", 0.5917, 0.6149, 0.6278], ["Sc", 0.3883, 0.7855, 0.1116], ["Zn", 0.6256, 0.0867, 0.5854], ["O", 0.3378, 0.3159, 0.874], ["O", 0.0563, 0.0752, 0.0689], ["O", 0.5784, 0.8748, 0.0404], ["Zn", 0.8657, 0.8186, 0.2887], ["Zn", 0.8379, 0.1868, 0.4991], ["O", 0.7966, 0.469, 0.8331], ["Zn", 0.1034, 0.2406, 0.0605], ["O", 0.4288, 0.2727, 0.1861], ["O", 0.9383, 0.8739, 0.6928], ["Zn", 0.7634, 0.3884, 0.2192], ["Sc", 0.2117, 0.8425, 0.5483], ["O", 0.6249, 0.4995, 0.2192], ["Sc", 0.6295, 0.3476, 0.5661], ["O", 0.5487, 0.7521, 0.511], ["Zn", 0.0206, 0.82, 0.8303], ["O", 0.3866, 0.5681, 0.376], ["O", 0.7978, 0.0374, 0.1196], ["O", 0.5714, 0.8853, 0.7859], ["Zn", 0.7683, 0.1607, 0.7836], ["O", 0.0502, 0.3846, 0.7545], ["O", 0.715, 0.943, 0.5859], ["Zn", 0.547, 0.5075, 0.366], ["O", 0.9932, 0.5661, 0.5509], ["Zn", 0.9795, 0.7874, 0.0956], ["O", 0.7591, 0.7038, 0.6466], ["O", 0.9396, 0.8857, 0.967], ["Zn", 0.5162, 0.9869, 0.9117], ["Zn", 0.4996, 0.8614, 0.6317], ["O", 0.8918, 0.1132, 0.3608], ["O", 0.0837, 0.3947, 0.0049], ["O", 0.7247, 0.9022, 0.3352], ["O", 0.6324, 0.2177, 0.7046], ["O", 0.5653, 0.1328, 0.9716], ["Sc", 0.2146, 0.9969, 0.987], ["Zn", 0.4306, 0.7323, 0.3841], ["O", 0.0796, 0.2736, 0.5099], ["Zn", 0.7005, 0.4725, 0.9726], ["Zn", 0.95, 0.3132, 0.6445], ["Sc", 0.1956, 0.1335, 0.4883], ["Zn", 0.3407, 0.42, 0.4673], ["Zn", 0.3835, 0.5045, 0.7311], ["Sc", 0.2613, 0.5428, 0.2473], ["Sc", 0.7362, 0.0808, 0.2899], ["Zn", 0.7078, 0.175, 0.0498], ["O", 0.7422, 0.758, 0.8825], ["O", 0.289, 0.9268, 0.1267], ["Zn", 0.3593, 0.0442, 0.6994], ["O", 0.2645, 0.1803, 0.6542], ["Sc", 0.9272, 0.3825, 0.9095], ["O", 0.6574, 0.5237, 0.4966], ["O", 0.5194, 0.7472, 0.2346], ["Zn", 0.0307, 0.6454, 0.3921], ["Sc", 0.2666, 0.2144, 0.2453], ["O", 0.2386, 0.3726, 0.3363], ["O", 0.0404, 0.6425, 0.0629], ["O", 0.6682, 0.1886, 0.453], ["O", 0.4731, 0.0256, 0.5736], ["Sc", 0.8322, 0.5158, 0.4765], ["Sc", 0.7542, 0.8783, 0.7444], ["O", 0.5947, 0.6017, 0.0087], ["Sc", 0.7601, 0.8842, 0.0154], ["Sc", 0.1123, 0.5573, 0.6931], ["O", 0.3531, 0.1633, 0.3922], ["O", 0.8455, 0.4352, 0.0716], ["O", 0.1171, 0.7793, 0.4171], ["O", 0.8575, 0.7021, 0.4168], ["Zn", 0.5499, 0.3236, 0.815], ["O", 0.5468, 0.0464, 0.29], ["Zn", 0.4274, 0.0086, 0.4096], ["O", 0.3313, 0.4939, 0.0967], ["Zn", 0.1818, 0.3241, 0.651], ["Sc", 0.5584, 0.7304, 0.8916], ["O", 0.4709, 0.6589, 0.7445], ["Zn", 0.1402, 0.6575, 0.9414], ["Zn", 0.5894, 0.9003, 0.2171], ["O", 0.8802, 0.424, 0.3393], ["O", 0.3933, 0.7538, 0.945], ["Sc", 0.7147, 0.8038, 0.485], ["O", 0.1335, 0.9962, 0.5683], ["Sc", 0.5247, 0.2251, 0.3221], ["Sc", 0.939, 0.0631, 0.9426], ["O", 0.0736, 0.2491, 0.2304], ["Sc", 0.0548, 0.3654, 0.3541], ["O", 0.2634, 0.4647, 0.6128], ["Sc", 0.4278, 0.2294, 0.0142], ["O", 0.1759, 0.8275, 0.8979], ["O", 0.8118, 0.3601, 0.5643], ["O", 0.2392, 0.5665, 0.8385], ["O", 0.8505, 0.2248, 0.9279], ["Zn", 0.9392, 0.7231, 0.6117], ["O", 0.3309, 0.8704, 0.4077], ["O", 0.9925, 0.6488, 0.7937], ["Zn", 0.2492, 0.4374, 0.9585], ["O", 0.0807, 0.5305, 0.2792], ["O", 0.2632, 0.7153, 0.2126], ["O", 0.1664, 0.055, 0.3209], ["O", 0.0122, 0.8866, 0.2299], ["Zn", 0.233, 0.1871, 0.8289], ["O", 0.7799, 0.0073, 0.862], ["O", 0.4982, 0.3558, 0.4419], ["O", 0.1815, 0.7114, 0.6583], ["Sc", 0.0121, 0.0705, 0.2427], ["O", 0.6842, 0.2382, 0.2132], ["O", 0.5638, 0.3624, 0.9774], ["Sc", 0.1919, 0.8667, 0.2806], ["O", 0.2616, 0.1718, 0.0644], ["Zn", 0.0168, 0.0323, 0.6822], ["O", 0.3344, 0.8763, 0.6786], ["Zn", 0.8225, 0.63, 0.8058], ["O", 0.0889, 0.0854, 0.8404], ["Zn", 0.6596, 0.6606, 0.1595], ["Zn", 0.9909, 0.5015, 0.1316], ["O", 0.8938, 0.1496, 0.6596], ["O", 0.7966, 0.7598, 0.1405], ["O", 0.5323, 0.4353, 0.6891], ["O", 0.3492, 0.0507, 0.8754]]}, "structure_after_r2scan": {"lattice_angstrom": [[11.305, 0.022, 0.206], [0.022, 11.562, -0.199], [0.206, -0.199, 11.461]], "sites_fractional": [["Zn", 0.5039, 0.4773, 0.0939], ["Sc", 0.303, 0.7465, 0.7934], ["Zn", 0.5963, 0.6291, 0.6217], ["Sc", 0.3852, 0.7811, 0.1125], ["Zn", 0.6222, 0.0868, 0.5892], ["O", 0.3433, 0.3054, 0.881], ["O", 0.0558, 0.0766, 0.0712], ["O", 0.5749, 0.8724, 0.0377], ["Zn", 0.865, 0.8189, 0.2815], ["Zn", 0.8328, 0.1824, 0.5033], ["O", 0.8086, 0.471, 0.8301], ["Zn", 0.1082, 0.2409, 0.0651], ["O", 0.4293, 0.2729, 0.1948], ["O", 0.9446, 0.872, 0.6866], ["Zn", 0.7658, 0.3916, 0.2185], ["Sc", 0.2138, 0.8416, 0.5549], ["O", 0.6272, 0.5044, 0.2172], ["Sc", 0.6268, 0.347, 0.5706], ["O", 0.5479, 0.7553, 0.5051], ["Zn", 0.0215, 0.8205, 0.8223], ["O", 0.3886, 0.5679, 0.3755], ["O", 0.7968, 0.0399, 0.1128], ["O", 0.5719, 0.8814, 0.7856], ["Zn", 0.7639, 0.1584, 0.7879], ["O", 0.048, 0.3877, 0.7522], ["O", 0.7166, 0.9445, 0.5856], ["Zn", 0.5513, 0.507, 0.3683], ["O", 0.9958, 0.5719, 0.5447], ["Zn", 0.9842, 0.7913, 0.0866], ["O", 0.7629, 0.7052, 0.6377], ["O", 0.9406, 0.8878, 0.965], ["Zn", 0.5128, 0.9847, 0.9126], ["Zn", 0.5006, 0.8638, 0.6332], ["O", 0.8881, 0.1122, 0.3601], ["O", 0.0881, 0.3893, 0.0032], ["O", 0.7231, 0.9051, 0.3311], ["O", 0.6302, 0.2156, 0.7089], ["O", 0.5623, 0.1262, 0.9804], ["Sc", 0.2108, 0.9906, 0.9906], ["Zn", 0.4284, 0.7315, 0.3801], ["O", 0.0825, 0.2757, 0.5112], ["Zn", 0.7027, 0.4701, 0.964], ["Zn", 0.9492, 0.3133, 0.6423], ["Sc", 0.195, 0.1331, 0.4949], ["Zn", 0.3398, 0.4231, 0.4637], ["Zn", 0.3826, 0.5115, 0.723], ["Sc", 0.2656, 0.5394, 0.2467], ["Sc", 0.7347, 0.0816, 0.2855], ["Zn", 0.7038, 0.1821, 0.0506], ["O", 0.7446, 0.7585, 0.8754], ["O", 0.2778, 0.918, 0.1297], ["Zn", 0.3517, 0.0404, 0.7012], ["O", 0.2628, 0.1805, 0.6613], ["Sc", 0.931, 0.3792, 0.9083], ["O", 0.6552, 0.5216, 0.5012], ["O", 0.5186, 0.749, 0.2305], ["Zn", 0.033, 0.6448, 0.3757], ["Sc", 0.2669, 0.2123, 0.252], ["O", 0.239, 0.3753, 0.336], ["O", 0.055, 0.647, 0.0781], ["O", 0.6636, 0.1865, 0.4563], ["O", 0.4702, 0.022, 0.5741], ["Sc", 0.8319, 0.5184, 0.4837], ["Sc", 0.7571, 0.8758, 0.7393], ["O", 0.5971, 0.6014, 0.0042], ["Sc", 0.7592, 0.8823, 0.0106], ["Sc", 0.107, 0.5592, 0.6853], ["O", 0.3527, 0.1643, 0.3987], ["O", 0.8475, 0.439, 0.0698], ["O", 0.0965, 0.7841, 0.4344], ["O", 0.8594, 0.7071, 0.4102], ["Zn", 0.5274, 0.3176, 0.817], ["O", 0.5458, 0.0467, 0.2887], ["Zn", 0.4263, 0.0087, 0.4114], ["O", 0.3359, 0.4917, 0.0931], ["Zn", 0.1866, 0.3251, 0.658], ["Sc", 0.5602, 0.728, 0.8897], ["O", 0.4745, 0.6599, 0.7404], ["Zn", 0.1248, 0.6502, 0.9323], ["Zn", 0.5882, 0.8995, 0.2144], ["O", 0.8797, 0.4297, 0.3394], ["O", 0.3915, 0.7496, 0.9453], ["Sc", 0.7133, 0.8095, 0.4778], ["O", 0.139, 0.9966, 0.5754], ["Sc", 0.5244, 0.2256, 0.3271], ["Sc", 0.9324, 0.0653, 0.9519], ["O", 0.076, 0.2465, 0.2362], ["Sc", 0.0545, 0.3676, 0.3584], ["O", 0.2613, 0.4648, 0.6108], ["Sc", 0.4296, 0.2304, 0.0239], ["O", 0.1722, 0.8262, 0.8994], ["O", 0.8124, 0.3615, 0.563], ["O", 0.2417, 0.5632, 0.8348], ["O", 0.8443, 0.2258, 0.9307], ["Zn", 0.956, 0.7487, 0.5671], ["O", 0.3269, 0.8707, 0.4105], ["O", 0.9997, 0.647, 0.8077], ["Zn", 0.2542, 0.4401, 0.9533], ["O", 0.0838, 0.5241, 0.2736], ["O", 0.2659, 0.7133, 0.2275], ["O", 0.1665, 0.0538, 0.327], ["O", 0.0143, 0.8869, 0.2294], ["Zn", 0.2314, 0.1826, 0.8366], ["O", 0.7829, 0.0051, 0.8589], ["O", 0.4999, 0.3591, 0.4436], ["O", 0.1849, 0.7082, 0.6583], ["Sc", 0.0164, 0.0705, 0.2457], ["O", 0.686, 0.2412, 0.2167], ["O", 0.5685, 0.3574, 0.9788], ["Sc", 0.1879, 0.8667, 0.2873], ["O", 0.2648, 0.1668, 0.0732], ["Zn", 0.0143, 0.0355, 0.6876], ["O", 0.3334, 0.8727, 0.6829], ["Zn", 0.8287, 0.6299, 0.7925], ["O", 0.0835, 0.0879, 0.8439], ["Zn", 0.6622, 0.6599, 0.1546], ["Zn", 0.9925, 0.5049, 0.1285], ["O", 0.8928, 0.1519, 0.6589], ["O", 0.7961, 0.7627, 0.1341], ["O", 0.5241, 0.4259, 0.6954], ["O", 0.3441, 0.0426, 0.8759]]}, "run_times": ["r²SCAN and HSE06 on the channel's crystal in our DFT code (8 atoms): 227 s on 16 vCPUs (AMD EPYC).", "melt, quench and vibrations of the glass with PET-MAD, 6 runs (121 atoms): 1,532 to 2,779 s each on 4 vCPUs (AMD EPYC, Intel Xeon).", "r²SCAN relaxation of the glass in our DFT code, 6 runs (121 atoms): 198 to 556 s each on 16 vCPUs (AMD EPYC, Intel Xeon).", "levels of the glass in our DFT code, once with HSE06 and twice with dielectric-dependent PBE0, 6 runs (121 atoms): 420 to 1,261 s each on 16 vCPUs (AMD EPYC, Intel Xeon).", "melt and quench of the insulator on the channel with PET-MAD, 10 runs (247 atoms): 689 to 1,807 s each on 16 vCPUs (AMD EPYC, Intel Xeon).", "r²SCAN relaxation of the stack in our DFT code, 10 runs (247 atoms): 240 to 1,325 s each on 16 vCPUs (AMD EPYC, Intel Xeon)."]}